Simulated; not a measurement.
{"formula": "BaFeIrO6", "space_group": "P312", "property": "phonon spectrum", "method": {"name": "harmonic phonons by finite displacements in r²SCAN+U", "program": "Our DFT code for the forces and phonopy 4.13 for the interpolation, with our own scripts for the force constants and sums", "known_error": "In our tests of r²SCAN, 11 of 136 crystals with a measured structure had an imaginary mode, and in 7 crystals whose lowest mode was at 20i to 73i cm⁻¹, VASP's lay within 9 cm⁻¹ of it."}, "notes": ["Its magnetic state has less symmetry than its space group, as has any distortion that comes with it, which can split modes, and where it makes two kinds of one named point, the softer is listed.", "The electrons are smeared by 0.15 eV, which weakens any anomaly that comes from the Fermi surface.", "The zone's boundary is listed only where a wave doubles the cell.", "r²SCAN can invent an imaginary mode in a magnetic metal: in our test it gave a stable ferromagnet (hcp Co) a large one, in two programs.", "The k-points can move a metal's low modes far: in our tests a denser mesh raised one by half in one metal, and made a large imaginary one real in another.", "A negative frequency is an imaginary one.", "Wavevectors q are in the reciprocal axes of the conventional cell.", "The values leave out spin–orbit coupling.", "The remaining notes are on the crystal's structure and ground state.", "The magnetic orders were compared without spin–orbit coupling, which is strong on Ir, and can change which is lowest.", "r²SCAN+U can choose the wrong magnetic order, or give one to a crystal that really has none."], "caution": "Some of these results are doubtful; see the notes after them.", "values": {"has_imaginary_modes": null, "highest_frequency_cm-1": 710, "optical_frequencies_at_gamma_cm-1": [70, 82, 85, 115, 140, 179, 204, 210, 226, 241, 258, 292, 360, 380, 418, 453, 478, 498, 507, 527, 601, 630, 670, 701], "frequencies_at_zone_boundary_cm-1": {"L": [-23, 47, 74, 76, 85, 124, 144, 147, 150, 205, 209, 236, 245, 281, 303, 342, 426, 433, 441, 462, 519, 541, 543, 602, 624, 657, 674], "M": [-6, 51, 65, 77, 96, 110, 140, 142, 150, 204, 205, 234, 248, 280, 300, 344, 418, 435, 437, 443, 519, 524, 547, 585, 651, 668, 671], "A": [47, 52, 65, 72, 74, 100, 115, 145, 169, 197, 208, 209, 236, 261, 291, 361, 396, 423, 475, 479, 492, 503, 540, 618, 619, 659, 704]}, "dispersion_cm-1": {"(ζ, 0, 0)": {"ζ = 0": [0, 0, 0, 70, 82, 85, 115, 140, 179, 204, 210, 226, 241, 258, 292, 360, 380, 418, 453, 478, 498, 507, 527, 601, 630, 670, 701], "ζ = 1/24*": [-13, 8, 21, 70, 81, 85, 116, 139, 179, 204, 209, 227, 241, 259, 291, 360, 381, 418, 453, 477, 498, 507, 527, 601, 630, 669, 701], "ζ = 1/4*": [15, 46, 65, 72, 83, 95, 119, 142, 171, 187, 207, 228, 257, 278, 289, 366, 399, 423, 448, 472, 508, 516, 543, 596, 629, 661, 698], "ζ = 1/2": [28, 41, 61, 73, 91, 108, 126, 148, 166, 185, 204, 227, 245, 295, 299, 376, 402, 432, 452, 479, 515, 522, 560, 586, 628, 653, 695]}, "(ζ, ζ, 0)": {"ζ = 0": [0, 0, 0, 70, 82, 85, 115, 140, 179, 204, 210, 226, 241, 258, 292, 360, 380, 418, 453, 478, 498, 507, 527, 601, 630, 670, 701], "ζ = 1/24*": [-11, 14, 28, 68, 81, 84, 118, 140, 178, 205, 209, 226, 243, 260, 290, 361, 382, 418, 452, 474, 499, 509, 528, 601, 630, 669, 700], "ζ = 1/3*": [40, 49, 69, 76, 95, 99, 126, 157, 165, 187, 193, 238, 258, 274, 311, 363, 401, 438, 449, 468, 515, 528, 560, 581, 633, 658, 688], "ζ = 1/2": [28, 41, 61, 73, 91, 108, 126, 148, 166, 185, 204, 227, 245, 295, 299, 376, 402, 432, 452, 479, 515, 522, 560, 586, 628, 653, 695]}, "(0, 0, ζ)": {"ζ = 0": [0, 0, 0, 70, 82, 85, 115, 140, 179, 204, 210, 226, 241, 258, 292, 360, 380, 418, 453, 478, 498, 507, 527, 601, 630, 670, 701], "ζ = 1/12*": [-10, 13, 23, 70, 81, 86, 115, 140, 179, 203, 210, 226, 241, 258, 292, 360, 381, 418, 454, 478, 498, 506, 527, 602, 629, 669, 702], "ζ = 1/4*": [25, 33, 53, 69, 80, 93, 115, 142, 174, 196, 209, 222, 240, 259, 291, 361, 388, 420, 464, 478, 497, 503, 533, 609, 625, 662, 704], "ζ = 1/2": [47, 52, 65, 72, 74, 100, 115, 145, 169, 197, 208, 209, 236, 261, 291, 361, 396, 423, 475, 479, 492, 503, 540, 618, 619, 659, 704]}}, "density_of_states": {"bin_width_cm-1": 40, "percent_of_modes": [3, 11, 8, 8, 7, 7, 6, 5, 1, 4, 6, 7, 5, 5, 3, 5, 4, 3], "percent_imaginary": 0.5}, "mean_frequency_cm-1": null, "zero_point_energy_meV_per_atom": null, "vibrational_entropy_J_per_K_mol_atoms": null, "isochoric_heat_capacity_J_per_K_mol_atoms": null}, "structure": {"cell": {"a": 5.245, "c": 5.638}, "sites": [["Ba", "1a", 0, 0, 0], ["Fe", "1d", "1/3", "2/3", 0.5], ["Ir", "1f", "2/3", "1/3", 0.5], ["O", "6l", 0.4005, 0.0134, 0.6927]], "relaxed_in": "r²SCAN+U (U = 2.5 eV on Fe)", "starting_structure": "a calculated one from the Alexandria database"}, "ground_state": {"method": "r²SCAN+U", "program": "our DFT code", "energy_above_hull_meV_per_atom": 63, "magnetic_order": "antiferromagnetic", "kind_of_order_is_decided_in_this_method": false}, "notes_on_the_results": {"notes": ["The force constants are from frozen waves at 6 distinct wavevectors, on a superlattice that is at least 10 Å across. The softest waves were calculated again with more k-points. One more wave was calculated, where the interpolation was imaginary. One further wave was calculated apart, and the interpolation doesn't use it.", "It isn't settled whether any mode is imaginary. The lowest calculated mode is 56i cm⁻¹ at q = (1/3, −1/6, 1/6). That mode's stiffness is within the calculation's noise of zero. The mode's curvature is −0.25 eV/Å², and the noise is put at 0.25, which makes every low frequency unsure, above all a light atom's. It has 70% of its kinetic energy on O and 12% on Ba, and moves the atoms mostly perpendicular to c. O moves furthest.", "The sums over the modes don't count as values, since they need every mode to be real, which is in doubt. With every imaginary mode, which is 0.5% of all, taken as a real one of the same size, the sums over the zone give a mean frequency of 317 cm⁻¹, a zero-point energy of 58.9 meV per atom, and at 298 K an entropy of 25.0 and a heat capacity of 19.8 J/(K·mol of atoms). The lowest gap in the spectrum runs from 317 to 342 cm⁻¹.", "It's calculated as a metal, without LO–TO splitting, so if the real crystal has a gap, the top of each band of modes may be too low.", "The forces are those of its calculated antiferromagnetic order at 0 K.", "The dispersion's lines are in the reciprocal axes of the conventional cell, and run from Γ up to the wave that doubles the primitive cell. A point with * is interpolated, which is least sure for the lowest branches, and can make a real mode imaginary. The moments make some equivalent directions unlike. Each line is only one of those, and its indices don't say which. Here the interpolation may well make the lowest modes too soft.", "The remaining notes are on the crystal's structure and ground state.", "The magnetic order is undecided, since the lowest states are too close to rank with confidence.", "A distortion to a lower symmetry strains the crystal by up to 2.0% and shifts atoms by up to 0.07 Å, which is averaged out in the structure that is given.", "The crystal comes out as a metal with its U, which suits insulators: a U favours moments, and an order of charges or orbitals that would open a gap can be missed."]}, "run_times": {"this_property": ["Our DFT code, r²SCAN+U single point, 217 runs (spin-polarised): from 42 s (18 atoms, 240 k-points) to 11 min (72 atoms, 128 k-points) on 16 vCPUs, summing to 13 h.", "phonopy, phonon spectrum and thermal properties from given force constants (9 atoms): 2 s on 4 vCPUs (Intel Xeon).", "phonopy, phonon density of states from given force constants (9 atoms): 1 s on 4 vCPUs (Intel Xeon).", "phonopy, phonon dispersion from given force constants (9 atoms): 2 s on 4 vCPUs (Intel Xeon).", "Together these used 209 vCPU-hours."]}}